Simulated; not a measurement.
{"material": "amorphous Y₁O₀.₉₁N₀.₃₉ on 4H-SiC", "family": "amorphous insulators on GaN and silicon carbide", "design": {"channel": "4H-SiC", "host": "Y", "guest": null, "share": 0.5, "nitrogen": 0.3}, "what": "band alignment of amorphous Y₁O₀.₉₁N₀.₃₉ on 4H-SiC(0001)", "method": "The line-up is the mean of 7 stacks in r²SCAN, and the insulator's edges are the median of 4 vibrating cells in dielectric-dependent PBE0. All were quenched with the learned potential PET-MAD. The channel's edges are HSE06's, with spin–orbit coupling. The code is our DFT code, but for the channel's lattice and spin–orbit shift and the permittivity, which are VASP's. The interfaces are abrupt, with no interlayer. A stack has a gap if r²SCAN gives it over 0.3 eV at its one k-point. The others are averaged in, and the barriers are unsound if they are the majority. VASP is version 6.6.1, in our patched build r9 for the channel, and its unpatched build for the permittivity. Stacks and cells of the glass are tested by their structures, with limits of our own, and those that fail are left out of the means. A stack fails if no chain of bonds leads through its insulator, if it holds a molecule of N₂, or if it partly crystallised. A cell of the glass fails for either of the last two reasons, and also counts as partly crystallised if neighbouring cations' bond-order vectors q₆ overlap by over 0.5 on average. One with a bond between two anions is also run in r²SCAN on 2×2×2 k-points, and fails unless it has a gap of at least 0.5 eV there. Any that fail several tests are counted under only one. The method's own check against measurements was made without these tests. The optical permittivity is from r²SCAN in VASP.", "check_against_measurements": {"summary": "Barriers for holes were compared with 18 photoemission values from three groups, mostly of simple oxides on GaN. A change of insulator within one group's values was 0.63 eV off, against 1.03 eV for predicting no change, but among the metal oxides alone it was hardly better than predicting no change. Barriers for electrons failed the same check (1.6 eV off, no better than no change), and oxynitrides, the interface's own dipole and the other properties are unchecked.", "properties": {"barrier for holes": {"bar": "missed, with an error in a change of 0.63 eV, where 0.5 was allowed and predicting no change gives 1.03", "least_change_taken_as_resolved": "0.65 eV"}}, "failed": {"barrier for electrons": "an error in a change of 1.63 eV, against a bar of 0.50 and 1.60 for predicting no change"}}, "known_limit": "Against 12 measured cases on GaN and SiC, ten of this method's conduction edges were within about 0.8 eV, as often high as low. MgO's was about 3 eV too low, and that of an oxide of Al and Ti 1.5 eV too high. So a change in the barrier for electrons between insulators was no better than predicting none.", "caveats": ["By our own rule, a cell is partly crystallised if its cations' strongest Bragg peak is over half a perfect crystal's. Glassy ones have 0.15 to 0.4 of it, and some lie between.", "The hybrid's gaps of these glasses can miss those of real films by about 2 eV either way. Silica's is 9.9 eV against a measured 8.9 (Afanas'ev and Stesmans, 2000), and MgO's barriers on GaN are 2.3 eV for holes and 0.1 for electrons, against a measured 1.2 and 2.8 (Supardan and colleagues, 2019)."], "percent_of_stacks_with_a_gap": 100.0, "channel_gap_ev": 3.137, "values": {"electron_barrier_ev": -0.393, "hole_barrier_ev": 0.566, "insulator_gap_ev": 3.309, "density_g_cm3": 4.755, "optical_permittivity": 4.536}, "standard_errors_of_sampling": {"electron_barrier_ev": 0.253, "hole_barrier_ev": 0.227, "insulator_gap_ev": 0.083, "density_g_cm3": 0.049, "optical_permittivity": 0.051}, "tests_of_the_structures": {"stacks": {"calculated": 10, "passed": 7, "partly_crystallised": 3}, "cells_of_the_glass": {"calculated": 6, "passed": 4, "partly_crystallised": 2}}, "definitions": "The barrier for holes is the channel's valence edge less the insulator's, and that for electrons is the insulator's conduction edge less the channel's. By our own rule, the glass's valence edge passes over one filled level for every 20 anions, which in oxides usually puts it 0.2 to 0.7 eV under the highest, and with nitrogen can put it further. Its conduction edge passes over up to as many empty levels that are spread over fewer than ten atoms.", "run_times": ["r²SCAN and HSE06 on the channel's crystal in our DFT code (8 atoms): 8 s on 16 vCPUs (Intel Xeon).", "melt, quench and vibrations of the glass with PET-MAD, 6 runs (99 atoms): 997 to 1,136 s each on 4 vCPUs (Intel Xeon).", "r²SCAN relaxation of the glass in our DFT code, 6 runs (99 atoms): 90 to 743 s each on 16 vCPUs (AMD EPYC).", "levels of the glass in our DFT code, once with HSE06 and twice with dielectric-dependent PBE0, 6 runs (99 atoms): 201 to 365 s each on 16 vCPUs (AMD EPYC).", "melt and quench of the insulator on the channel with PET-MAD, 10 runs (273 atoms): 722 to 1,572 s each on 16 vCPUs (AMD EPYC, Intel Xeon).", "r²SCAN relaxation of the stack in our DFT code, 10 runs (369 atoms): 223 to 718 s each on 16 vCPUs (AMD EPYC, Intel Xeon)."]}